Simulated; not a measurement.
{"formula": "CoPdAu", "space_group": "P4/nmm", "property": "orbital make-up of the electronic states", "method": {"name": "r²SCAN, with Löwdin's projections of the states", "program": "our DFT code", "known_error": "In our tests on 61 crystals, our DFT code and VASP agreed within 0.05 eV on a centre and 1 point on a share nine times in ten, but another choice of orbitals often changes a share by 10 to 60% of itself, and typically moves a centre by 0.1 eV, or by 0.3 for an early metal's d and 0.7 for a metal's p."}, "notes": ["Our DFT code projects the states on free atoms' orbitals, made orthogonal by Löwdin's method, and our own script averages over energy, so counts and shares are approximate.", "A shell's centre is the mean energy of the middle 80% of its filled states, over all its element's atoms, and its marks are the means around their 10% and 90% points. Its count includes its share of the bonds, so a formally empty shell has one too.", "Energies are from the Fermi level, and states are counted down to −12 eV. A shell may have gaps between its marks, so its centre is a mean and needn't be a level. Weight in a distant band can pull a mark far out, and the centre too.", "Densities of states are of both spins, and are converged to about 5%, except beside narrow peaks and in dips. Those at the Fermi level are averaged over about 0.1 eV, so beside a steep edge they take in its tail.", "The rest of the states lies in shells that aren't named, such as most elements' outer s, or in no orbital, as between the atoms. Most metals' empty p shells aren't projected on, so their neighbours' counts and shares take in part of that weight.", "These states are calculated without spin–orbit coupling, which would split Au 5d.", "The remaining notes are on the crystal's structure and ground state.", "r²SCAN puts the magnetic metals Cr, Fe and Co too low in energy beside many of their compounds, so one that has been made can seem unstable, most of all where that element is among its competing phases.", "r²SCAN can give a metal moments that are too large, or that the real one lacks, and can choose the wrong order."], "caution": "The crystal's structure or ground state is in some doubt; see the notes after the results.", "values": {"filled_shells": {"Co 3d": {"electrons_per_atom": 7.6, "centre_eV": -3.21, "lower_mark_eV": -5.2, "upper_mark_eV": -1.0}, "Pd 4d": {"electrons_per_atom": 9.4, "centre_eV": -2.83, "lower_mark_eV": -5.1, "upper_mark_eV": -1.0}, "Au 5d": {"electrons_per_atom": 9.8, "centre_eV": -4.15, "lower_mark_eV": -6.1, "upper_mark_eV": -1.9}}, "states_at_the_fermi_level_per_eV_per_atom": 0.7, "mean_states_per_eV_per_atom_in_ranges_from_the_fermi_level": {"−1.5 to 0 eV": 0.94, "−0.3 to 0 eV": 0.61, "0 to 0.3 eV": 0.64, "0 to 1.5 eV": 0.68}, "shares_at_the_fermi_level_percent": {"Co 3d": 51, "Pd 4d": 26, "Au 5d": 5, "the rest": 18}, "states_at_the_fermi_level_per_eV_per_atom_of_its_element": {"Co 3d": 1.07, "Pd 4d": 0.54, "Au 5d": 0.11}}, "structure": {"origin_choice": 2, "cell": {"a": 2.909, "c": 10.386}, "sites": [["Co", "2c", 0.25, 0.25, 0.0574], ["Pd", "2c", 0.25, 0.25, 0.7879], ["Au", "2c", 0.25, 0.25, 0.4008]], "relaxed_in": "r²SCAN", "starting_structure": "a calculated one from the Alexandria database"}, "ground_state": {"method": "r²SCAN", "program": "our DFT code", "energy_above_hull_meV_per_atom": 53, "magnetic_order": "ferromagnetic", "kind_of_order_is_decided_in_this_method": false}, "notes_on_the_results": {"notes": ["Within 1.5 eV of the Fermi level the density of states, per eV and atom and averaged over about 0.1 eV, is highest (1.57) at −1.30 eV. Within 1.5 eV of the Fermi level it is lowest (0.36) at the upper end of that range.", "The remaining notes are on the crystal's structure and ground state.", "The magnetic order is undecided, since the lowest states are too close to rank with confidence."]}, "run_times": {"this_property": ["Our DFT code, r²SCAN single point with density of states (6 atoms, 576 k-points, 3,388-point k-mesh for the density of states, spin-polarised): 38 s on 16 vCPUs (AMD EPYC)."]}}